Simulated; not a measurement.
{"series": "A free film of monoclinic (P2₁/c) ZrO2 with (-101) faces, 8 layers of cations thick, at its crystal's own lattice, with n × (O replaced by NH) on each face of the cell", "what_changes": "the number n", "about": "These values are gathered from the members' own records, and the series may have further members that aren't given here. A pair of members is compared in the methods that have both. The methods disagree on it if two put it in opposite orders, each by more than any stated margin, and it's otherwise too close to tell if one is within that margin. Signs are counted likewise. A percentage is null where the mean size is within the margin. Agreement between methods doesn't show that they're right.", "quantities": [{"quantity": "the mean surface energy of its two faces, against free NH3 and H2O at 0 K, in J/m²", "methods_and_checks": ["Single points, in VASP unless another code is named, on r²SCAN+rVV10 structures that the learned potential PET-MAD searched, at 0 K with static nuclei. One-shot HSE06 is HSE06's energy and levels on r²SCAN+rVV10's orbitals, without self-consistency. It hasn't been checked against measurements. A search with twice the effort, from another seed, found a lower form, by over 0.02 J/m², in 3 of 34 films with an ending or moved ions that keep their phase. The largest gain was 0.09 J/m², or 8% of their mean surface energy. The records give the forms so found, but a film with no such start may have missed as much."], "members": [{"member": "n = 1", "r²SCAN+rVV10": 2.148, "r²SCAN": 1.943, "PBEsol": 1.818, "LDA": 2.026, "one-shot HSE06": 1.805, "HSE06": 1.805}, {"member": "n = 3", "r²SCAN+rVV10": 3.022, "r²SCAN": 2.852, "PBEsol": 2.58, "LDA": 2.783, "one-shot HSE06": 2.627, "HSE06": 2.627}], "agreement": {"margin": 0.02, "all methods": {"on_each_member's_sign": {"agree": 2, "disagree": 0}, "on_each_pair's_order": {"agree": 1, "disagree": 0}}, "r²SCAN against r²SCAN+rVV10": {"on_each_member's_sign": {"agree": 2, "disagree": 0}, "on_each_pair's_order": {"agree": 1, "disagree": 0}, "mean_difference": -0.188, "mean_absolute_difference_as_percent_of_the_mean_size": 7.3, "mean_absolute_difference_in_changes_between_members_as_percent_of_their_mean_size": 4.0}, "PBEsol against r²SCAN+rVV10": {"on_each_member's_sign": {"agree": 2, "disagree": 0}, "on_each_pair's_order": {"agree": 1, "disagree": 0}, "mean_difference": -0.386, "mean_absolute_difference_as_percent_of_the_mean_size": 14.9, "mean_absolute_difference_in_changes_between_members_as_percent_of_their_mean_size": 12.8}, "LDA against r²SCAN+rVV10": {"on_each_member's_sign": {"agree": 2, "disagree": 0}, "on_each_pair's_order": {"agree": 1, "disagree": 0}, "mean_difference": -0.181, "mean_absolute_difference_as_percent_of_the_mean_size": 7.0, "mean_absolute_difference_in_changes_between_members_as_percent_of_their_mean_size": 13.4}, "one-shot HSE06 against r²SCAN+rVV10": {"on_each_member's_sign": {"agree": 2, "disagree": 0}, "on_each_pair's_order": {"agree": 1, "disagree": 0}, "mean_difference": -0.369, "mean_absolute_difference_as_percent_of_the_mean_size": 14.3, "mean_absolute_difference_in_changes_between_members_as_percent_of_their_mean_size": 5.9}, "HSE06 against r²SCAN+rVV10": {"on_each_member's_sign": {"agree": 2, "disagree": 0}, "on_each_pair's_order": {"agree": 1, "disagree": 0}, "mean_difference": -0.369, "mean_absolute_difference_as_percent_of_the_mean_size": 14.3, "mean_absolute_difference_in_changes_between_members_as_percent_of_their_mean_size": 5.9}}}, {"quantity": "the film's energy over the compound's usual crystal, against free NH3 and H2O at 0 K, in meV per cation", "methods_and_checks": ["Single points, in VASP unless another code is named, on r²SCAN+rVV10 structures that the learned potential PET-MAD searched, at 0 K with static nuclei. One-shot HSE06 is HSE06's energy and levels on r²SCAN+rVV10's orbitals, without self-consistency. It hasn't been checked against measurements. A search with twice the effort, from another seed, found a lower form, by over 0.02 J/m², in 3 of 34 films with an ending or moved ions that keep their phase. The largest gain was 0.09 J/m², or 8% of their mean surface energy. The records give the forms so found, but a film with no such start may have missed as much."], "members": [{"member": "n = 1", "r²SCAN+rVV10": 592.8, "r²SCAN": 536.4, "PBEsol": 501.7, "LDA": 559.2, "one-shot HSE06": 498.1, "HSE06": 498.1}, {"member": "n = 3", "r²SCAN+rVV10": 834.1, "r²SCAN": 787.2, "PBEsol": 712.2, "LDA": 768.2, "one-shot HSE06": 725.1, "HSE06": 725.0}], "agreement": {"margin": 3.0, "all methods": {"on_each_member's_sign": {"agree": 2, "disagree": 0}, "on_each_pair's_order": {"agree": 1, "disagree": 0}}, "r²SCAN against r²SCAN+rVV10": {"on_each_member's_sign": {"agree": 2, "disagree": 0}, "on_each_pair's_order": {"agree": 1, "disagree": 0}, "mean_difference": -51.6, "mean_absolute_difference_as_percent_of_the_mean_size": 7.2, "mean_absolute_difference_in_changes_between_members_as_percent_of_their_mean_size": 3.9}, "PBEsol against r²SCAN+rVV10": {"on_each_member's_sign": {"agree": 2, "disagree": 0}, "on_each_pair's_order": {"agree": 1, "disagree": 0}, "mean_difference": -106.0, "mean_absolute_difference_as_percent_of_the_mean_size": 14.9, "mean_absolute_difference_in_changes_between_members_as_percent_of_their_mean_size": 12.8}, "LDA against r²SCAN+rVV10": {"on_each_member's_sign": {"agree": 2, "disagree": 0}, "on_each_pair's_order": {"agree": 1, "disagree": 0}, "mean_difference": -49.7, "mean_absolute_difference_as_percent_of_the_mean_size": 7.0, "mean_absolute_difference_in_changes_between_members_as_percent_of_their_mean_size": 13.4}, "one-shot HSE06 against r²SCAN+rVV10": {"on_each_member's_sign": {"agree": 2, "disagree": 0}, "on_each_pair's_order": {"agree": 1, "disagree": 0}, "mean_difference": -102.0, "mean_absolute_difference_as_percent_of_the_mean_size": 14.3, "mean_absolute_difference_in_changes_between_members_as_percent_of_their_mean_size": 5.9}, "HSE06 against r²SCAN+rVV10": {"on_each_member's_sign": {"agree": 2, "disagree": 0}, "on_each_pair's_order": {"agree": 1, "disagree": 0}, "mean_difference": -102.0, "mean_absolute_difference_as_percent_of_the_mean_size": 14.3, "mean_absolute_difference_in_changes_between_members_as_percent_of_their_mean_size": 6.0}}}, {"quantity": "the film's gap, in eV", "methods_and_checks": ["Single points, in VASP unless another code is named, on r²SCAN+rVV10 structures that the learned potential PET-MAD searched, at 0 K with static nuclei. One-shot HSE06 is HSE06's energy and levels on r²SCAN+rVV10's orbitals, without self-consistency. The crystals' ionisation energies in HSE06, one-shot or self-consistent, against 9 from photoemission on oxides and GaN: 7% off on average (our mark is 10%), and 3 are too large in size; the changes between them are 71% off (mark 50%), and 24 of 27 go the right way. This missed our marks. A search with twice the effort, from another seed, found a lower form, by over 0.02 J/m², in 3 of 34 films with an ending or moved ions that keep their phase. The largest gain was 0.09 J/m², or 8% of their mean surface energy. The records give the forms so found, but a film with no such start may have missed as much. With hydrogen on the faces, the levels depend on which of several nearly tied arrangements is lowest. In 33 of our first 94 watered films with several forms, those within 0.1 eV of each other differed by over 0.5 eV in the vacuum's step, and by up to 1.9 eV, or 30% of an ionisation energy. One-shot gaps are wider than self-consistent ones by 10% in TiO2, 32% in CeO2, and within 5% of them in our other compounds that had both."], "members": [{"member": "n = 1", "r²SCAN+rVV10": 3.57, "one-shot HSE06": 4.61, "HSE06": 4.53}, {"member": "n = 3", "r²SCAN+rVV10": 3.68, "one-shot HSE06": 4.74, "HSE06": 4.61}], "agreement": {"margin": 0.05, "all methods": {"on_each_member's_sign": {"agree": 2, "disagree": 0}, "on_each_pair's_order": {"agree": 1, "disagree": 0}}, "one-shot HSE06 against r²SCAN+rVV10": {"on_each_member's_sign": {"agree": 2, "disagree": 0}, "on_each_pair's_order": {"agree": 1, "disagree": 0}, "mean_difference": 1.05, "mean_absolute_difference_as_percent_of_the_mean_size": 29.0, "mean_absolute_difference_in_changes_between_members_as_percent_of_their_mean_size": 18.2}, "HSE06 against r²SCAN+rVV10": {"on_each_member's_sign": {"agree": 2, "disagree": 0}, "on_each_pair's_order": {"agree": 1, "disagree": 0}, "mean_difference": 0.945, "mean_absolute_difference_as_percent_of_the_mean_size": 26.1, "mean_absolute_difference_in_changes_between_members_as_percent_of_their_mean_size": 27.3}}}, {"quantity": "the crystal's ionisation energy through the film's faces, as their mean, in eV", "methods_and_checks": ["Single points, in VASP unless another code is named, on r²SCAN+rVV10 structures that the learned potential PET-MAD searched, at 0 K with static nuclei. One-shot HSE06 is HSE06's energy and levels on r²SCAN+rVV10's orbitals, without self-consistency. The crystals' ionisation energies in HSE06, one-shot or self-consistent, against 9 from photoemission on oxides and GaN: 7% off on average (our mark is 10%), and 3 are too large in size; the changes between them are 71% off (mark 50%), and 24 of 27 go the right way. This missed our marks. A search with twice the effort, from another seed, found a lower form, by over 0.02 J/m², in 3 of 34 films with an ending or moved ions that keep their phase. The largest gain was 0.09 J/m², or 8% of their mean surface energy. The records give the forms so found, but a film with no such start may have missed as much. With hydrogen on the faces, the levels depend on which of several nearly tied arrangements is lowest. In 33 of our first 94 watered films with several forms, those within 0.1 eV of each other differed by over 0.5 eV in the vacuum's step, and by up to 1.9 eV, or 30% of an ionisation energy. One-shot gaps are wider than self-consistent ones by 10% in TiO2, 32% in CeO2, and within 5% of them in our other compounds that had both."], "members": [{"member": "n = 1", "r²SCAN+rVV10": 6.32, "one-shot HSE06": 7.06, "HSE06": 7.01}, {"member": "n = 3", "r²SCAN+rVV10": 5.47, "one-shot HSE06": 6.2, "HSE06": 6.11}], "agreement": {"margin": 0.05, "all methods": {"on_each_member's_sign": {"agree": 2, "disagree": 0}, "on_each_pair's_order": {"agree": 1, "disagree": 0}}, "one-shot HSE06 against r²SCAN+rVV10": {"on_each_member's_sign": {"agree": 2, "disagree": 0}, "on_each_pair's_order": {"agree": 1, "disagree": 0}, "mean_difference": 0.735, "mean_absolute_difference_as_percent_of_the_mean_size": 12.5, "mean_absolute_difference_in_changes_between_members_as_percent_of_their_mean_size": 1.2}, "HSE06 against r²SCAN+rVV10": {"on_each_member's_sign": {"agree": 2, "disagree": 0}, "on_each_pair's_order": {"agree": 1, "disagree": 0}, "mean_difference": 0.665, "mean_absolute_difference_as_percent_of_the_mean_size": 11.3, "mean_absolute_difference_in_changes_between_members_as_percent_of_their_mean_size": 5.9}}}, {"quantity": "the energy of the change from the bare film, against free NH3 and H2O at 0 K, in eV for each (O replaced by NH)", "methods_and_checks": ["Single points, in VASP unless another code is named, on r²SCAN+rVV10 structures that the learned potential PET-MAD searched, at 0 K with static nuclei. One-shot HSE06 is HSE06's energy and levels on r²SCAN+rVV10's orbitals, without self-consistency. It hasn't been checked against measurements. A search with twice the effort, from another seed, found a lower form, by over 0.02 J/m², in 3 of 34 films with an ending or moved ions that keep their phase. The largest gain was 0.09 J/m², or 8% of their mean surface energy. The records give the forms so found, but a film with no such start may have missed as much."], "members": [{"member": "n = 1", "r²SCAN+rVV10": 1.09, "r²SCAN": 1.055, "PBEsol": 1.051, "LDA": 1.124, "one-shot HSE06": 0.966, "HSE06": 0.967}, {"member": "n = 3", "r²SCAN+rVV10": 1.007, "r²SCAN": 1.02, "PBEsol": 0.912, "LDA": 0.932, "one-shot HSE06": 0.927, "HSE06": 0.927}], "agreement": {"margin": 0.03, "all methods": {"on_each_member's_sign": {"agree": 2, "disagree": 0}, "on_each_pair's_order": {"agree": 1, "disagree": 0}}, "r²SCAN against r²SCAN+rVV10": {"on_each_member's_sign": {"agree": 2, "disagree": 0}, "on_each_pair's_order": {"agree": 1, "disagree": 0}, "mean_difference": -0.011, "mean_absolute_difference_as_percent_of_the_mean_size": 2.3, "mean_absolute_difference_in_changes_between_members_as_percent_of_their_mean_size": 57.8}, "PBEsol against r²SCAN+rVV10": {"on_each_member's_sign": {"agree": 2, "disagree": 0}, "on_each_pair's_order": {"agree": 1, "disagree": 0}, "mean_difference": -0.067, "mean_absolute_difference_as_percent_of_the_mean_size": 6.4, "mean_absolute_difference_in_changes_between_members_as_percent_of_their_mean_size": 67.5}, "LDA against r²SCAN+rVV10": {"on_each_member's_sign": {"agree": 2, "disagree": 0}, "on_each_pair's_order": {"agree": 1, "disagree": 0}, "mean_difference": -0.0205, "mean_absolute_difference_as_percent_of_the_mean_size": 5.2, "mean_absolute_difference_in_changes_between_members_as_percent_of_their_mean_size": 131.3}, "one-shot HSE06 against r²SCAN+rVV10": {"on_each_member's_sign": {"agree": 2, "disagree": 0}, "on_each_pair's_order": {"agree": 1, "disagree": 0}, "mean_difference": -0.102, "mean_absolute_difference_as_percent_of_the_mean_size": 9.7, "mean_absolute_difference_in_changes_between_members_as_percent_of_their_mean_size": 53.0}, "HSE06 against r²SCAN+rVV10": {"on_each_member's_sign": {"agree": 2, "disagree": 0}, "on_each_pair's_order": {"agree": 1, "disagree": 0}, "mean_difference": -0.101, "mean_absolute_difference_as_percent_of_the_mean_size": 9.7, "mean_absolute_difference_in_changes_between_members_as_percent_of_their_mean_size": 51.8}}}, {"quantity": "the mean surface stress, in N/m", "methods_and_checks": ["Single points, in VASP unless another code is named, on r²SCAN+rVV10 structures that the learned potential PET-MAD searched, at 0 K with static nuclei. One-shot HSE06 is HSE06's energy and levels on r²SCAN+rVV10's orbitals, without self-consistency. It hasn't been checked against measurements. A search with twice the effort, from another seed, found a lower form, by over 0.02 J/m², in 3 of 34 films with an ending or moved ions that keep their phase. The largest gain was 0.09 J/m², or 8% of their mean surface energy. The records give the forms so found, but a film with no such start may have missed as much."], "members": [{"member": "n = 1", "r²SCAN+rVV10": 1.16}, {"member": "n = 3", "r²SCAN+rVV10": 0.68}]}]}